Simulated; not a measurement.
{"formula": "K2ScHBr6", "space_group": "P-1", "property": "refractive index and optical absorption", "method": {"name": "r²SCAN+rVV10 by independent particles, moved to HSE06's gap, without excitons, local fields, phonons or spin–orbit coupling", "program": "dft", "known_error": "In our tests on 54 crystals with direct gaps over 1.2 eV, it missed the refractive index measured below the gap by 3% on average, while Abbe numbers were about a quarter too high, and absorption near the edge was often only half the measured."}, "notes": ["The onsets rest on HSE06's gap, which is too narrow in such halides, and leave out excitons, which lower a real edge and so take back part of that error. In our tests on five, that gap lay from 1.5 eV under the measured edge of absorption to 0.3 above it.", "The remaining notes are on the crystal's structure and ground state.", "The gap of a halide in r²SCAN+rVV10 is typically 25 to 35% too narrow, by our tests."], "caution": "The crystal's structure or ground state is in some doubt; see the notes after the results.", "structure": {"cell": {"a": 6.491, "b": 7.612, "c": 7.876, "alpha": 126.62, "beta": 90.72, "gamma": 101.41}, "sites": [["K", "2i", 0.2029, 0.3638, 0.7331], ["Sc", "1a", 0, 0, 0], ["H", "1g", 0, 0.5, 0.5], ["Br", "2i", 0.1925, 0.7498, 0.6559], ["Br", "2i", 0.2174, 0.919, 0.2226], ["Br", "2i", 0.303, 0.3533, 0.1292]], "relaxed_in": "r²SCAN+rVV10", "starting_structure": "a calculated one from the Alexandria database"}, "values": {"refractive_index_at_long_wavelengths": 1.8, "electronic_permittivity": 3.24, "refractive_index_at_589_nm": 1.85, "refractive_index_at_589_nm_by_polarisation": {"at 37° from a": 1.77, "at 27° from c": 1.81, "at 55° from b": 1.95}, "birefringence_at_long_wavelengths": 0.16, "birefringence_at_589_nm": 0.181, "abbe_number": 24, "onset_of_direct_absorption_at_1_per_μm_eV": 4.52, "onset_above_band_gap_eV": 0.03, "onset_of_direct_absorption_at_10_per_μm_eV": 4.6, "direct_absorption_at_589_nm_per_μm": 0, "efficiency_of_an_ideal_solar_cell_0.5_μm_thick_by_direct_absorption_percent": 0.0}, "ground_state": {"method": "r²SCAN+rVV10", "program": "dft", "energy_above_hull_meV_per_atom": 42, "magnetic_order": "none"}, "notes_on_the_results": {"notes": ["Every transition is moved up by 0.96 eV, which makes the least direct gap 4.52 eV, as in HSE06. The band gap in HSE06 is 4.49 eV, and without phonons nothing is absorbed between the two.", "The transition across r²SCAN+rVV10's least direct gap, at Γ, is weak: its Kane energy 2|p|²/m is 0.52 eV, as a mean over polarisations. That is summed over the 2 transitions within about 0.03 eV of the lowest. The first transition at that point whose mean Kane energy is 1 eV or more lies 1.36 eV higher. But absorption is strong just above that gap, so the transition across the least direct gap doesn't describe the edge.", "Some polarisation reaches 1 per μm at 4.52 eV, and at 4.64 eV all of them do, a spread of 0.12 eV. The first polarisation lies at 51° from b and the last at 8° from c, 88° apart.", "Up to 12 eV, the mean ε₂, smoothed by 0.1 eV, has 6 peaks, of which the lowest in energy and the most prominent are 3.4 at 5.2 eV, 2.2 at 6.5 eV, 3.5 at 7.4 eV and 3.4 at 9.8 eV.", "The remaining notes are on the crystal's structure and ground state.", "The crystal's relaxation moved far from the starting structure."]}, "run_times": {"this_property": ["HSE06 single point with band energies (10 atoms, 3×3×3 k-mesh, bands at 10 k-points): 16 s on 16 vCPUs (Intel Xeon).", "r²SCAN+rVV10 single point with independent-particle optics (10 atoms, 64 k-points, 95 bands, k·p interpolation between the k-points): 2.2 min on 4 vCPUs (Intel Xeon).", "r²SCAN+rVV10 single point with independent-particle optics (10 atoms, 64 k-points, 1 k-point for the optics, 31 empty bands): 53 s on 4 vCPUs (Intel Xeon).", "Together these used 17 vCPU-minutes."]}}